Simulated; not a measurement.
{"formula": "Sc2Te3", "space_group": "Fddd", "property": "point defect", "of": {"defect": "interstitial Sc"}, "method": {"name": "r²SCAN+rVV10 supercell at one k-point, searched from several starting structures in PBEsol, corrected for its size, and set against HSE06's band edges, with the energies of the states that are stable or nearly so from a larger supercell of 120 atoms", "program": "VASP 6.6.1, with our DFT code for the band edges and the permittivity, and pydefect 0.10.1 for the correction", "known_error": "This sort of defect wasn't checked systematically, but donors' levels deeper than 0.1 eV were 0.4 eV from measured ones on average, and anion vacancies' 0.6 eV; formation energies were 0.5 eV off for Schottky and Frenkel pairs, nearly all in halides, and a like calculation of neutral oxygen vacancies was 0.8 eV off; those tests had no larger supercell."}, "notes": ["Only its likeliest places were calculated, so a lower one may have been missed. Only the nearest neighbours are listed, so longer bonds may be left out.", "The remaining notes are on the crystal's structure and ground state.", "With spin–orbit coupling a gap in r²SCAN+rVV10 is usually too narrow, so it needn't be nearer the real one than the gap without."], "caution": "Some of these results are doubtful; see the notes after them.", "values": {"host_band_gap_eV": 0.6, "stable_charges": [3, 2, 1, 0], "further_charges_may_be_stable": true, "transition_levels": [{"charges": "+3/+2", "above_valence_band_eV": 0.51, "below_conduction_band_eV": 0.09, "kind": "shallow donor"}, {"charges": "+2/+1", "above_valence_band_eV": 0.56, "below_conduction_band_eV": 0.04, "kind": "shallow donor"}, {"charges": "+1/0", "above_valence_band_eV": 0.59, "below_conduction_band_eV": 0.01, "kind": "shallow donor"}], "formation_energy_with_fermi_level_at_valence_band_top_eV": {"+3": -0.89, "+2": -0.38, "+1": 0.18, "0": 0.77}, "formation_energy_with_fermi_level_in_mid_gap_eV": 0.01, "growth_for_these_energies": {"favours_the_defect": "most", "chemical_potentials_from_elements_at_0_K_eV": {"Sc": -1.72}, "in_equilibrium_with": ["solid Sc₃Te₄ (structure by analogy)"]}, "opposite_growth": {"chemical_potentials_from_elements_at_0_K_eV": {"Sc": -3.6}, "in_equilibrium_with": ["elemental Te"], "adds_to_formation_energy_eV": 1.88}}, "structure": {"origin_choice": 2, "cell": {"a": 8.255, "b": 11.661, "c": 24.681}, "sites": [["Sc", "16g", 0.125, 0.125, 0.0428], ["Sc", "16g", 0.125, 0.125, 0.3746], ["Te", "16e", 0.378, 0.125, 0.125], ["Te", "32h", 0.1247, 0.3749, 0.5419]], "relaxed_in": "r²SCAN+rVV10", "starting_structure": "a measured one from the Crystallography Open Database"}, "ground_state": {"method": "r²SCAN+rVV10", "program": "our DFT code", "energy_above_hull_meV_per_atom": 0, "magnetic_order": "none"}, "notes_on_the_results": {"notes": ["Charges from +3 to +1 were calculated, in a supercell of 60 atoms whose images lie 11.7 Å apart. There, at one mean-value k-point, away from Γ, VASP relaxed 13 defect structures with PBEsol, and then, with r²SCAN+rVV10, the best at each charge that the defect held. A relaxation stops, often at its first step in the second functional, once it is predicted to gain under 4 meV more in the first or 8 meV in the second, and that gain is counted. One that runs out of steps may have up to 50 meV left. The size correction (after Kumagai and Oba) uses a static permittivity of 22 to 23 by axis, from our DFT code's perturbation theory with r²SCAN. That functional gives this crystal a direct gap of only 0.26 eV, so the permittivity is a rough one, from a coarse k-mesh that avoids the points of high symmetry.", "Aligned by the mean electrostatic potential, HSE06's valence-band top lies 0.14 eV below r²SCAN+rVV10's, and its conduction-band bottom 0.22 eV above r²SCAN+rVV10's, whose gap is 0.24 eV with the supercell's settings. Spin–orbit coupling is left out, and may narrow that gap by up to a few tenths of an eV. Unless it is said below, a deep level stays put while those edges move, so its depth changes by that edge's shift.", "With r²SCAN+rVV10, VASP also relaxed the states that are stable or nearly so in a larger supercell, of 120 atoms whose images lie 16.0 Å apart, and corrected them likewise. That changed their energies by +0.07 eV at +3, +0.07 eV at +2 and +0.07 eV at +1. The results include those changes, while the structures and any other state's energy are the first cell's. Counting from the valence-band top, the first cell alone gave (+3/+2) shallow, about 0.089 eV from the conduction-band bottom by a hydrogen-like model; (+2/+1) shallow, about 0.04 eV from the conduction-band bottom by a hydrogen-like model; (+1/0) shallow, under 0.01 eV from the conduction-band bottom by a hydrogen-like model.", "The level (+3/+2) is shallow: no deeper state of its electron was found by a search that began in PBEsol, and a hydrogen-like model with a calculated band mass of 0.36 free-electron masses binds it by roughly 0.089 eV. The level (+2/+1) is shallow: no deeper state of its electron was found by a search that began in PBEsol, and a hydrogen-like model with a calculated band mass of 0.36 free-electron masses binds it by roughly 0.04 eV. The level (+1/0) is shallow: no supercell had that charge, and a hydrogen-like model with a calculated band mass of 0.36 free-electron masses binds it by under 0.01 eV.", "At a charge of +3, it has 6 Te at 2.91 Å.", "From its element at 0 K, whatever else that would form, it costs 1.72 eV less.", "Where Sc has a partly filled d or f shell, its levels are less sure, since r²SCAN misplaces such a shell. No run was made at a charge of 0, so a deeper state there isn't ruled out. No run was made at a negative charge, since the search stops where PBEsol shows no level of the defect's own for more electrons, so such a state isn't ruled out.", "With the Fermi level less than 0.29 eV above the valence-band top its energy is below zero, so it would form until it had pushed the Fermi level back.", "Another form of this crystal is 1 meV per atom lower, so this one may be unstable to a distortion that this supercell can't hold.", "The remaining notes are on the crystal's structure and ground state.", "In r²SCAN+rVV10, a gap as narrow as this crystal's is often half the real one, or less."]}, "run_times": {"this_property": ["Our DFT code, r²SCAN single point (20 atoms, 25 k-points): 12 s on 4 vCPUs (AMD EPYC).", "Our DFT code, r²SCAN single point (20 atoms, 96 k-points): 12 s on 16 vCPUs (AMD EPYC).", "Our DFT code, r²SCAN single point with band energies, 2 runs (20 atoms, 48 k-points): 14 s (bands at 18 k-points) and 26 s (bands at 63 k-points) on 16 vCPUs (AMD EPYC).", "Our DFT code, HSE06 single point with band energies, 2 runs (20 atoms, 32 k-points): 2.6 min (bands at 4 k-points) and 3.7 min (bands at 1 k-point) on 32 vCPUs (AMD EPYC).", "Our DFT code, r²SCAN single point with band energies (20 atoms, 32 k-points, bands at 4 k-points): 3 s on one H100 GPU.", "Our DFT code, r²SCAN DFPT permittivity and Born charges with their ground state (20 atoms, 15 k-points): 76 s on one H100 GPU.", "Our DFT code, r²SCAN DFPT Γ-point phonons with their ground state (20 atoms, 15 k-points): 39 min on 16 vCPUs (AMD EPYC).", "pydefect, finite-size charge corrections, 19 runs: 2 to 3 s each on 4 vCPUs, summing to 40 s.", "Its runs, timed or not, include those on the perfect crystal, and any on an element, but not those behind its hull of competing phases."]}}